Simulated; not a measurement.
{"formula": "KCoO2", "space_group": "P4/nmm", "property": "orbital make-up of the electronic states", "method": {"name": "r²SCAN+U (U = 2.3 eV on Co), with Löwdin's projections of the states", "program": "our DFT code", "known_error": "In our tests on eleven compounds of Cr to Ni, VASP's U, which acts on other orbitals than our DFT code's, gave the d states 1 to 9 points more of the valence edge, in one made the lowest empty state another band's, and moved the d states' centre up by up to 0.4 eV and the anion's p down by up to 0.6 in the five where those were compared, while another choice of orbitals often changes a share by 10 to 60% of itself."}, "notes": ["Our DFT code projects the states on free atoms' orbitals, made orthogonal by Löwdin's method, and our own script averages over energy, so counts and shares are approximate.", "A shell's centre is the mean energy of the middle 80% of its filled states, over all its element's atoms, and its marks are the means around their 10% and 90% points. Its count includes its share of the bonds, so a formally empty shell has one too.", "What a shell has below the lowest energy that is counted, as in the 2s bands of N, O and F, is left out, so its count can be short.", "Energies are from the valence-band top, and states are counted down to −12 eV, or −17 for K 3p. A shell may have gaps between its marks, so its centre is a mean and needn't be a level. Weight in a distant band can pull a mark far out, and the centre too.", "The U lowers the filled states of the shell that it acts on and raises the empty ones, so these figures depend on its size.", "The shares of the highest filled and the lowest empty state are means over any states that are degenerate with them. Those within 0.3 eV can differ, since a flatter band nearby can outweigh that state.", "The rest of the states lies in shells that aren't named, such as most elements' outer s, or in no orbital, as between the atoms. Most metals' empty p shells aren't projected on, so their neighbours' counts and shares take in part of that weight.", "The remaining notes are on the crystal's structure and ground state.", "In our tests on oxides, the gap in r²SCAN with a U missed measured ones by 0.5 eV on average, and was about as often too wide as too narrow.", "r²SCAN+U can choose the wrong magnetic order, or give one to a crystal that really has none."], "caution": "The crystal's structure or ground state is in some doubt; see the notes after the results.", "structure": {"origin_choice": 2, "cell": {"a": 3.796, "c": 7.925}, "sites": [["K", "2c", 0.25, 0.25, 0.3436], ["Co", "2c", 0.25, 0.25, 0.9087], ["O", "2a", 0.75, 0.25, 0], ["O", "2c", 0.25, 0.25, 0.6899]], "relaxed_in": "r²SCAN+U (U = 2.3 eV on Co)", "starting_structure": "a measured one from the Crystallography Open Database"}, "values": {"filled_shells": {"K 3p": {"electrons_per_atom": 5.9, "centre_eV": -12.45, "lower_mark_eV": -12.7, "upper_mark_eV": -12.3}, "Co 3d": {"electrons_per_atom": 6.9, "centre_eV": -4.18, "lower_mark_eV": -6.4, "upper_mark_eV": -1.2}, "O 2p": {"electrons_per_atom": 5.1, "centre_eV": -2.55, "lower_mark_eV": -5.6, "upper_mark_eV": -0.9}}, "shares_within_0.3_eV_of_the_valence_band_top_percent": {"O 2p": 79, "Co 3d": 19, "the rest": 2}, "shares_within_0.3_eV_of_the_conduction_band_bottom_percent": {"Co 3d": 72, "O 2p": 22, "the rest": 6}, "shares_of_the_highest_filled_state_percent": {"O 2p": 78, "Co 3d": 21, "the rest": 1}, "shares_of_the_lowest_empty_state_percent": {"Co 3d": 70, "O 2p": 20, "the rest": 10}}, "ground_state": {"method": "r²SCAN+U", "program": "our DFT code", "energy_above_hull_meV_per_atom": 0, "magnetic_order": "antiferromagnetic", "kind_of_order_is_decided_in_this_method": false}, "notes_on_the_results": {"notes": ["The highest energy at which K 3p holds most of the states is −12.24 eV, and the next band begins 5.45 eV above that.", "The remaining notes are on the crystal's structure and ground state.", "An atom of Co has a shortest bond of 1.73 Å, against 1.91 in the starting structure.", "The magnetic order is undecided, since the states that were compared may fill their orbitals differently.", "The electrons with a U may settle in several states, and this is the lowest that a search found in this cell."]}, "run_times": {"this_property": ["Our DFT code, r²SCAN+U single point with density of states (16 atoms, 100 k-points, 847-point k-mesh for the density of states, spin-polarised): 26 s on 16 vCPUs (AMD EPYC)."]}}